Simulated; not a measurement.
{"material": "amorphous La₀.₇Mg₀.₃O₁.₃₅ on GaN", "family": "amorphous insulators on GaN and silicon carbide", "design": {"channel": "GaN", "host": "La", "guest": "Mg", "share": 0.3, "nitrogen": 0}, "what": "one periodic stack of amorphous La₀.₇Mg₀.₃O₁.₃₅ and GaN(0001), with two interfaces", "formula": "Ga120La30Mg13H18N120O67", "method": "Quenched from the melt with the learned potential PET-MAD, and partly relaxed in r²SCAN with the channel's inner planes held. The barriers use this stack's line-up, HSE06 edges for the channel, and dielectric-dependent PBE0 edges for the vibrating glass. The channel is two mirrored halves, whose backs are capped with hydrogen and face each other across a gap.", "check_against_measurements": {"summary": "Barriers for holes were compared with 18 photoemission values from three groups, mostly of simple oxides on GaN. A change of insulator within one group's values was 0.63 eV off, against 1.03 eV for predicting no change, but among the metal oxides alone it was hardly better than predicting no change. Barriers for electrons failed the same check (1.6 eV off, no better than no change), and oxynitrides, the interface's own dipole and the other properties are unchecked.", "properties": {"barrier for holes": {"bar": "missed, with an error in a change of 0.63 eV, where 0.5 was allowed and predicting no change gives 1.03", "least_change_taken_as_resolved": "0.65 eV"}}, "failed": {"barrier for electrons": "an error in a change of 1.63 eV, against a bar of 0.50 and 1.60 for predicting no change"}}, "known_limit": "Against 12 measured cases on GaN and SiC, ten of this method's conduction edges were within about 0.8 eV, as often high as low. MgO's was about 3 eV too low, and that of an oxide of Al and Ti 1.5 eV too high. So a change in the barrier for electrons between insulators was no better than predicting none.", "caveats": ["By our own rule, a cell is partly crystallised if its cations' strongest Bragg peak is over half a perfect crystal's. Glassy ones have 0.15 to 0.4 of it, and some lie between.", "The hybrid's gaps of these glasses can miss those of real films by about 2 eV either way. Silica's is 9.9 eV against a measured 8.9 (Afanas'ev and Stesmans, 2000), and MgO's barriers on GaN are 2.3 eV for holes and 0.1 for electrons, against a measured 1.2 and 2.8 (Supardan and colleagues, 2019)."], "against_photoemission": "This very pair wasn't compared. In the check's La₂O₃ on GaN, the barrier for holes is 0.97 eV below one group's measured value. This design may miss by another amount.", "quench_ps": 13.8, "partly_crystallised": false, "strongest_bragg_peak_of_the_cations": 0.216, "barriers_ev": {"electrons": 1.329, "holes": 0.706}, "r2scan_gap_at_one_k_point_ev": 2.182, "largest_force_left_ev_angstrom": 0.462, "structure_from_learned_potential": {"lattice_angstrom": [[9.567, 5.524, 0.0], [-9.567, 5.524, 0.0], [0.0, 0.0, 47.106]], "sites_fractional": [["Ga", 0.0015, 0.5086, 0.5969], ["Ga", 0.1667, 0.8462, 0.5966], ["Ga", 0.9956, 0.9992, 0.5865], ["Ga", 0.1521, 0.3293, 0.5963], ["Ga", 0.3361, 0.6622, 0.5979], ["Ga", 0.3263, 0.1727, 0.5961], ["Ga", 0.5033, 0.4982, 0.597], ["Ga", 0.6651, 0.8281, 0.5957], ["Ga", 0.4945, 0.9932, 0.5935], ["Ga", 0.6653, 0.3288, 0.5961], ["Ga", 0.8315, 0.6654, 0.5971], ["Ga", 0.824, 0.1612, 0.5954], ["N", 0.1722, 0.6765, 0.5841], ["N", 0.3316, 0.0074, 0.582], ["N", 0.161, 0.1683, 0.5811], ["N", 0.3292, 0.4926, 0.5836], ["N", 0.4987, 0.8269, 0.5818], ["N", 0.4983, 0.3308, 0.5825], ["N", 0.6661, 0.6636, 0.582], ["N", 0.8285, 0.9978, 0.581], ["N", 0.6604, 0.1619, 0.5811], ["N", 0.8313, 0.5, 0.5828], ["N", 0.9967, 0.8319, 0.5815], ["N", 0.9903, 0.3345, 0.5823], ["Ga", 0.1682, 0.668, 0.5416], ["Ga", 0.3331, 0.0012, 0.5406], ["Ga", 0.1687, 0.1693, 0.5392], ["Ga", 0.3335, 0.4995, 0.5415], ["Ga", 0.4994, 0.8316, 0.5405], ["Ga", 0.5004, 0.3334, 0.541], ["Ga", 0.6665, 0.6657, 0.5408], ["Ga", 0.8303, 0.9998, 0.5392], ["Ga", 0.6659, 0.1667, 0.5402], ["Ga", 0.8331, 0.4996, 0.5411], ["Ga", 0.9995, 0.8304, 0.5395], ["Ga", 0.9987, 0.3339, 0.5409], ["N", 0.0, 0.5, 0.5269], ["N", 0.1667, 0.8333, 0.5269], ["N", 0.0, 0.0, 0.5269], ["N", 0.1667, 0.3333, 0.5269], ["N", 0.3333, 0.6667, 0.5269], ["N", 0.3333, 0.1667, 0.5269], ["N", 0.5, 0.5, 0.5269], ["N", 0.6667, 0.8333, 0.5269], ["N", 0.5, 0.0, 0.5269], ["N", 0.6667, 0.3333, 0.5269], ["N", 0.8333, 0.6667, 0.5269], ["N", 0.8333, 0.1667, 0.5269], ["Ga", 0.0, 0.5, 0.4854], ["Ga", 0.1667, 0.8333, 0.4854], ["Ga", 0.0, 0.0, 0.4854], ["Ga", 0.1667, 0.3333, 0.4854], ["Ga", 0.3333, 0.6667, 0.4854], ["Ga", 0.3333, 0.1667, 0.4854], ["Ga", 0.5, 0.5, 0.4854], ["Ga", 0.6667, 0.8333, 0.4854], ["Ga", 0.5, 0.0, 0.4854], ["Ga", 0.6667, 0.3333, 0.4854], ["Ga", 0.8333, 0.6667, 0.4854], ["Ga", 0.8333, 0.1667, 0.4854], ["N", 0.1667, 0.6667, 0.4718], ["N", 0.3333, 1.0, 0.4718], ["N", 0.1667, 0.1667, 0.4718], ["N", 0.3333, 0.5, 0.4718], ["N", 0.5, 0.8333, 0.4718], ["N", 0.5, 0.3333, 0.4718], ["N", 0.6667, 0.6667, 0.4718], ["N", 0.8333, 1.0, 0.4718], ["N", 0.6667, 0.1667, 0.4718], ["N", 0.8333, 0.5, 0.4718], ["N", 0.0, 0.8333, 0.4718], ["N", 1.0, 0.3333, 0.4718], ["Ga", 0.1667, 0.6667, 0.4302], ["Ga", 0.3333, 1.0, 0.4302], ["Ga", 0.1667, 0.1667, 0.4302], ["Ga", 0.3333, 0.5, 0.4302], ["Ga", 0.5, 0.8333, 0.4302], ["Ga", 0.5, 0.3333, 0.4302], ["Ga", 0.6667, 0.6667, 0.4302], ["Ga", 0.8333, 1.0, 0.4302], ["Ga", 0.6667, 0.1667, 0.4302], ["Ga", 0.8333, 0.5, 0.4302], ["Ga", 0.0, 0.8333, 0.4302], ["Ga", 1.0, 0.3333, 0.4302], ["N", 0.0, 0.5, 0.4166], ["N", 0.1667, 0.8333, 0.4166], ["N", 0.0, 0.0, 0.4166], ["N", 0.1667, 0.3333, 0.4166], ["N", 0.3333, 0.6667, 0.4166], ["N", 0.3333, 0.1667, 0.4166], ["N", 0.5, 0.5, 0.4166], ["N", 0.6667, 0.8333, 0.4166], ["N", 0.5, 0.0, 0.4166], ["N", 0.6667, 0.3333, 0.4166], ["N", 0.8333, 0.6667, 0.4166], ["N", 0.8333, 0.1667, 0.4166], ["Ga", 0.0, 0.5, 0.3751], ["Ga", 0.1667, 0.8333, 0.3751], ["Ga", 0.0, 0.0, 0.3751], ["Ga", 0.1667, 0.3333, 0.3751], ["Ga", 0.3333, 0.6667, 0.3751], ["Ga", 0.3333, 0.1667, 0.3751], ["Ga", 0.5, 0.5, 0.3751], ["Ga", 0.6667, 0.8333, 0.3751], ["Ga", 0.5, 0.0, 0.3751], ["Ga", 0.6667, 0.3333, 0.3751], ["Ga", 0.8333, 0.6667, 0.3751], ["Ga", 0.8333, 0.1667, 0.3751], ["N", 0.1667, 0.6667, 0.3615], ["N", 0.3333, 1.0, 0.3615], ["N", 0.1667, 0.1667, 0.3615], ["N", 0.3333, 0.5, 0.3615], ["N", 0.5, 0.8333, 0.3615], ["N", 0.5, 0.3333, 0.3615], ["N", 0.6667, 0.6667, 0.3615], ["N", 0.8333, 1.0, 0.3615], ["N", 0.6667, 0.1667, 0.3615], ["N", 0.8333, 0.5, 0.3615], ["N", 0.0, 0.8333, 0.3615], ["N", 1.0, 0.3333, 0.3615], ["H", 0.3333, 1.0, 0.3398], ["H", 0.1667, 0.1667, 0.3398], ["H", 0.3333, 0.5, 0.3398], ["H", 0.5, 0.8333, 0.3398], ["H", 0.6667, 0.6667, 0.3398], ["H", 0.6667, 0.1667, 0.3398], ["H", 0.8333, 0.5, 0.3398], ["H", 0.0, 0.8333, 0.3398], ["H", 1.0, 0.3333, 0.3398], ["Ga", 0.9999, 0.4984, 0.9966], ["Ga", 0.1596, 0.8274, 0.997], ["Ga", 0.0008, 0.996, 0.9991], ["Ga", 0.1663, 0.3307, 0.0083], ["Ga", 0.3319, 0.665, 0.9994], ["Ga", 0.3376, 0.1667, 0.9969], ["Ga", 0.5017, 0.502, 0.0017], ["Ga", 0.6682, 0.835, 0.0002], ["Ga", 0.5018, 0.0003, 0.01], ["Ga", 0.672, 0.3296, 0.0005], ["Ga", 0.8238, 0.66, 0.9976], ["Ga", 0.8382, 0.1644, 0.0012], ["N", 0.1651, 0.6651, 0.0123], ["N", 0.3304, 0.9972, 0.0125], ["N", 0.1705, 0.1641, 0.013], ["N", 0.3322, 0.5002, 0.0146], ["N", 0.4986, 0.8303, 0.0144], ["N", 0.5022, 0.3313, 0.013], ["N", 0.666, 0.6689, 0.0144], ["N", 0.8365, 0.9978, 0.0145], ["N", 0.6716, 0.1643, 0.0155], ["N", 0.8359, 0.4991, 0.0128], ["N", 0.9961, 0.8271, 0.0124], ["N", 0.0014, 0.3358, 0.0143], ["Ga", 0.1657, 0.6663, 0.054], ["Ga", 0.3295, 0.9992, 0.0555], ["Ga", 0.1669, 0.1639, 0.0556], ["Ga", 0.335, 0.5019, 0.0563], ["Ga", 0.5002, 0.8304, 0.0563], ["Ga", 0.5002, 0.3327, 0.0546], ["Ga", 0.6681, 0.6675, 0.0553], ["Ga", 0.834, 0.9993, 0.0553], ["Ga", 0.6696, 0.169, 0.0569], ["Ga", 0.8347, 0.5012, 0.0543], ["Ga", 0.9987, 0.8314, 0.0541], ["Ga", 0.9987, 0.3348, 0.056], ["N", 0.0, 0.5, 0.0687], ["N", 0.1667, 0.8333, 0.0687], ["N", 0.0, 0.0, 0.0687], ["N", 0.1667, 0.3333, 0.0687], ["N", 0.3333, 0.6667, 0.0687], ["N", 0.3333, 0.1667, 0.0687], ["N", 0.5, 0.5, 0.0687], ["N", 0.6667, 0.8333, 0.0687], ["N", 0.5, 0.0, 0.0687], ["N", 0.6667, 0.3333, 0.0687], ["N", 0.8333, 0.6667, 0.0687], ["N", 0.8333, 0.1667, 0.0687], ["Ga", 0.0, 0.5, 0.1103], ["Ga", 0.1667, 0.8333, 0.1103], ["Ga", 0.0, 0.0, 0.1103], ["Ga", 0.1667, 0.3333, 0.1103], ["Ga", 0.3333, 0.6667, 0.1103], ["Ga", 0.3333, 0.1667, 0.1103], ["Ga", 0.5, 0.5, 0.1103], ["Ga", 0.6667, 0.8333, 0.1103], ["Ga", 0.5, 0.0, 0.1103], ["Ga", 0.6667, 0.3333, 0.1103], ["Ga", 0.8333, 0.6667, 0.1103], ["Ga", 0.8333, 0.1667, 0.1103], ["N", 0.1667, 0.6667, 0.1239], ["N", 0.3333, 1.0, 0.1239], ["N", 0.1667, 0.1667, 0.1239], ["N", 0.3333, 0.5, 0.1239], ["N", 0.5, 0.8333, 0.1239], ["N", 0.5, 0.3333, 0.1239], ["N", 0.6667, 0.6667, 0.1239], ["N", 0.8333, 1.0, 0.1239], ["N", 0.6667, 0.1667, 0.1239], ["N", 0.8333, 0.5, 0.1239], ["N", 0.0, 0.8333, 0.1239], ["N", 1.0, 0.3333, 0.1239], ["Ga", 0.1667, 0.6667, 0.1654], ["Ga", 0.3333, 1.0, 0.1654], ["Ga", 0.1667, 0.1667, 0.1654], ["Ga", 0.3333, 0.5, 0.1654], ["Ga", 0.5, 0.8333, 0.1654], ["Ga", 0.5, 0.3333, 0.1654], ["Ga", 0.6667, 0.6667, 0.1654], ["Ga", 0.8333, 1.0, 0.1654], ["Ga", 0.6667, 0.1667, 0.1654], ["Ga", 0.8333, 0.5, 0.1654], ["Ga", 0.0, 0.8333, 0.1654], ["Ga", 1.0, 0.3333, 0.1654], ["N", 0.0, 0.5, 0.179], ["N", 0.1667, 0.8333, 0.179], ["N", 0.0, 0.0, 0.179], ["N", 0.1667, 0.3333, 0.179], ["N", 0.3333, 0.6667, 0.179], ["N", 0.3333, 0.1667, 0.179], ["N", 0.5, 0.5, 0.179], ["N", 0.6667, 0.8333, 0.179], ["N", 0.5, 0.0, 0.179], ["N", 0.6667, 0.3333, 0.179], ["N", 0.8333, 0.6667, 0.179], ["N", 0.8333, 0.1667, 0.179], ["Ga", 0.0, 0.5, 0.2205], ["Ga", 0.1667, 0.8333, 0.2205], ["Ga", 0.0, 0.0, 0.2205], ["Ga", 0.1667, 0.3333, 0.2205], ["Ga", 0.3333, 0.6667, 0.2205], ["Ga", 0.3333, 0.1667, 0.2205], ["Ga", 0.5, 0.5, 0.2205], ["Ga", 0.6667, 0.8333, 0.2205], ["Ga", 0.5, 0.0, 0.2205], ["Ga", 0.6667, 0.3333, 0.2205], ["Ga", 0.8333, 0.6667, 0.2205], ["Ga", 0.8333, 0.1667, 0.2205], ["N", 0.1667, 0.6667, 0.2341], ["N", 0.3333, 1.0, 0.2341], ["N", 0.1667, 0.1667, 0.2341], ["N", 0.3333, 0.5, 0.2341], ["N", 0.5, 0.8333, 0.2341], ["N", 0.5, 0.3333, 0.2341], ["N", 0.6667, 0.6667, 0.2341], ["N", 0.8333, 1.0, 0.2341], ["N", 0.6667, 0.1667, 0.2341], ["N", 0.8333, 0.5, 0.2341], ["N", 0.0, 0.8333, 0.2341], ["N", 1.0, 0.3333, 0.2341], ["H", 0.3333, 1.0, 0.2558], ["H", 0.1667, 0.1667, 0.2558], ["H", 0.3333, 0.5, 0.2558], ["H", 0.5, 0.8333, 0.2558], ["H", 0.6667, 0.6667, 0.2558], ["H", 0.6667, 0.1667, 0.2558], ["H", 0.8333, 0.5, 0.2558], ["H", 0.0, 0.8333, 0.2558], ["H", 1.0, 0.3333, 0.2558], ["O", 0.112, 0.306, 0.6345], ["Mg", 0.7975, 0.2999, 0.7772], ["O", 0.6654, 0.3116, 0.6353], ["La", 0.6252, 0.9531, 0.6628], ["O", 0.3381, 0.9965, 0.7521], ["La", 0.7001, 0.495, 0.6656], ["O", 0.7278, 0.6738, 0.8084], ["O", 0.7277, 0.703, 0.692], ["O", 0.2999, 0.9619, 0.902], ["O", 0.2389, 0.5229, 0.7626], ["O", 0.623, 0.2403, 0.7516], ["O", 0.9684, 0.9613, 0.6792], ["La", 0.5543, 0.4346, 0.797], ["O", 0.9723, 0.7774, 0.7648], ["O", 0.6841, 0.8282, 0.6342], ["O", 0.9115, 0.2076, 0.7623], ["La", 0.1438, 0.2989, 0.783], ["La", 0.215, 0.7355, 0.6574], ["O", 0.4254, 0.522, 0.8201], ["O", 0.4173, 0.8901, 0.6883], ["O", 0.3487, 0.6806, 0.9608], ["Mg", 0.8187, 0.8137, 0.6559], ["O", 0.2708, 0.065, 0.6933], ["O", 0.125, 0.7431, 0.7068], ["O", 0.1506, 0.6133, 0.8294], ["Mg", 0.6718, 0.4569, 0.8713], ["O", 0.5588, 0.2824, 0.6935], ["O", 0.8737, 0.6058, 0.8556], ["La", 0.6305, 0.9553, 0.8764], ["O", 0.0067, 0.9991, 0.9605], ["O", 0.4767, 0.2981, 0.8911], ["O", 0.8479, 0.6809, 0.6358], ["O", 0.5182, 0.4862, 0.636], ["Mg", 0.7099, 0.2753, 0.714], ["La", 0.1611, 0.9885, 0.7785], ["Mg", 0.1461, 0.0297, 0.6591], ["O", 0.164, 0.8332, 0.9577], ["O", 0.4318, 0.7746, 0.9058], ["Mg", 0.4811, 0.1273, 0.8921], ["O", 0.6606, 0.1105, 0.7986], ["La", 0.4518, 0.1297, 0.6565], ["Mg", 0.8457, 0.0028, 0.9463], ["O", 0.4755, 0.7792, 0.8423], ["O", 0.624, 0.6118, 0.8763], ["O", 0.7729, 0.4369, 0.906], ["O", 0.7906, 0.1255, 0.6334], ["La", 0.0632, 0.5186, 0.7286], ["O", 0.839, 0.3869, 0.8165], ["La", 0.3967, 0.9033, 0.941], ["Mg", 0.606, 0.6962, 0.8387], ["La", 0.8074, 0.2578, 0.9269], ["O", 0.9266, 0.4951, 0.7641], ["O", 0.6736, 0.2932, 0.963], ["Mg", 0.8373, 0.7551, 0.8684], ["Mg", 0.2995, 0.9203, 0.7139], ["O", 0.1685, 0.8913, 0.6354], ["O", 0.1153, 0.6274, 0.8969], ["La", 0.9634, 0.4463, 0.8612], ["O", 0.0771, 0.3485, 0.6978], ["O", 0.7608, 0.1399, 0.6965], ["O", 0.6659, 0.8602, 0.9618], ["O", 0.2968, 0.1856, 0.6356], ["La", 0.9707, 0.1143, 0.8641], ["O", 0.7774, 0.8858, 0.8507], ["O", 0.7819, 0.6289, 0.9596], ["O", 0.3721, 0.4752, 0.915], ["O", 0.4172, 0.4556, 0.7048], ["La", 0.7739, 0.9928, 0.7908], ["O", 0.0048, 0.1137, 0.8125], ["La", 0.9471, 0.1233, 0.7179], ["Mg", 0.5263, 0.0406, 0.7659], ["O", 0.6118, 0.5648, 0.7533], ["La", 0.5476, 0.3677, 0.9383], ["La", 0.3498, 0.412, 0.8709], ["O", 0.0205, 0.5351, 0.6357], ["La", 0.2762, 0.7926, 0.8639], ["O", 0.8034, 0.8815, 0.7452], ["La", 0.3145, 0.427, 0.6588], ["La", 0.547, 0.6742, 0.7248], ["La", 0.9511, 0.6598, 0.9273], ["La", 0.4002, 0.2551, 0.727], ["O", 0.9624, 0.8458, 0.901], ["O", 0.195, 0.1578, 0.8732], ["O", 0.5311, 0.8531, 0.7689], ["La", 0.3594, 0.6832, 0.7986], ["O", 0.861, 0.453, 0.697], ["O", 0.8378, 0.0499, 0.9074], ["O", 0.8689, 0.1714, 0.9638], ["O", 0.4881, 0.5082, 0.9639], ["O", 0.326, 0.2279, 0.7961], ["Mg", 0.7776, 0.7254, 0.7697], ["La", 0.9436, 0.7904, 0.7144], ["La", 0.9563, 0.6252, 0.8063], ["O", 0.587, 0.0828, 0.9171], ["O", 0.3377, 0.6381, 0.6375], ["La", 0.1553, 0.037, 0.9223], ["O", 0.5735, 0.3286, 0.8373], ["O", 0.4901, 0.0505, 0.8558], ["La", 0.5673, 0.6807, 0.9294], ["O", 0.1487, 0.156, 0.7466], ["O", 0.7968, 0.1993, 0.863], ["O", 0.0082, 0.4912, 0.9575], ["O", 0.1976, 0.904, 0.8225], ["La", 0.3347, 0.1266, 0.8405], ["Mg", 0.6708, 0.2128, 0.8334], ["La", 0.1945, 0.5189, 0.9265], ["O", 0.4651, 0.9566, 0.6318], ["O", 0.3479, 0.1611, 0.958], ["O", 0.1138, 0.3687, 0.8818], ["La", 0.9231, 0.3244, 0.6593]]}, "structure_after_r2scan": {"lattice_angstrom": [[9.567, 5.524, 0.0], [-9.567, 5.524, 0.0], [0.0, 0.0, 47.106]], "sites_fractional": [["Ga", 0.0039, 0.5101, 0.5963], ["Ga", 0.1659, 0.8419, 0.597], ["Ga", 0.9959, 0.9998, 0.5879], ["Ga", 0.1493, 0.3272, 0.5952], ["Ga", 0.3347, 0.659, 0.5972], ["Ga", 0.3252, 0.1701, 0.5964], ["Ga", 0.4985, 0.4967, 0.5958], ["Ga", 0.6694, 0.8298, 0.5963], ["Ga", 0.4945, 0.9888, 0.5953], ["Ga", 0.6691, 0.3345, 0.5954], ["Ga", 0.8314, 0.6649, 0.5981], ["Ga", 0.8233, 0.1624, 0.5961], ["N", 0.1738, 0.6763, 0.5831], ["N", 0.3329, 0.0049, 0.5828], ["N", 0.1618, 0.1672, 0.5809], ["N", 0.3262, 0.4905, 0.5824], ["N", 0.5007, 0.826, 0.5824], ["N", 0.4976, 0.3298, 0.5822], ["N", 0.6658, 0.6633, 0.5822], ["N", 0.8302, 0.0007, 0.5811], ["N", 0.6576, 0.1611, 0.5817], ["N", 0.8346, 0.5034, 0.5822], ["N", 0.9965, 0.8321, 0.582], ["N", 0.9881, 0.3344, 0.5818], ["Ga", 0.1683, 0.6682, 0.5414], ["Ga", 0.3337, 0.0011, 0.5412], ["Ga", 0.1684, 0.1687, 0.5395], ["Ga", 0.3328, 0.4992, 0.5411], ["Ga", 0.4998, 0.8319, 0.541], ["Ga", 0.5, 0.3329, 0.541], ["Ga", 0.6668, 0.666, 0.5411], ["Ga", 0.8309, 0.0003, 0.5396], ["Ga", 0.6651, 0.1662, 0.5408], ["Ga", 0.8337, 0.5006, 0.541], ["Ga", 0.9994, 0.8306, 0.5401], ["Ga", 0.9979, 0.3338, 0.5408], ["N", 0.0, 0.5, 0.5269], ["N", 0.1667, 0.8333, 0.5269], ["N", 0.0, 0.0, 0.5269], ["N", 0.1667, 0.3333, 0.5269], ["N", 0.3333, 0.6667, 0.5269], ["N", 0.3333, 0.1667, 0.5269], ["N", 0.5, 0.5, 0.5269], ["N", 0.6667, 0.8333, 0.5269], ["N", 0.5, 0.0, 0.5269], ["N", 0.6667, 0.3333, 0.5269], ["N", 0.8333, 0.6667, 0.5269], ["N", 0.8333, 0.1667, 0.5269], ["Ga", 0.0, 0.5, 0.4854], ["Ga", 0.1667, 0.8333, 0.4854], ["Ga", 0.0, 0.0, 0.4854], ["Ga", 0.1667, 0.3333, 0.4854], ["Ga", 0.3333, 0.6667, 0.4854], ["Ga", 0.3333, 0.1667, 0.4854], ["Ga", 0.5, 0.5, 0.4854], ["Ga", 0.6667, 0.8333, 0.4854], ["Ga", 0.5, 0.0, 0.4854], ["Ga", 0.6667, 0.3333, 0.4854], ["Ga", 0.8333, 0.6667, 0.4854], ["Ga", 0.8333, 0.1667, 0.4854], ["N", 0.1667, 0.6667, 0.4718], ["N", 0.3333, 1.0, 0.4718], ["N", 0.1667, 0.1667, 0.4718], ["N", 0.3333, 0.5, 0.4718], ["N", 0.5, 0.8333, 0.4718], ["N", 0.5, 0.3333, 0.4718], ["N", 0.6667, 0.6667, 0.4718], ["N", 0.8333, 1.0, 0.4718], ["N", 0.6667, 0.1667, 0.4718], ["N", 0.8333, 0.5, 0.4718], ["N", 0.0, 0.8333, 0.4718], ["N", 1.0, 0.3333, 0.4718], ["Ga", 0.1667, 0.6667, 0.4302], ["Ga", 0.3333, 1.0, 0.4302], ["Ga", 0.1667, 0.1667, 0.4302], ["Ga", 0.3333, 0.5, 0.4302], ["Ga", 0.5, 0.8333, 0.4302], ["Ga", 0.5, 0.3333, 0.4302], ["Ga", 0.6667, 0.6667, 0.4302], ["Ga", 0.8333, 1.0, 0.4302], ["Ga", 0.6667, 0.1667, 0.4302], ["Ga", 0.8333, 0.5, 0.4302], ["Ga", 0.0, 0.8333, 0.4302], ["Ga", 1.0, 0.3333, 0.4302], ["N", 0.0, 0.5, 0.4166], ["N", 0.1667, 0.8333, 0.4166], ["N", 0.0, 0.0, 0.4166], ["N", 0.1667, 0.3333, 0.4166], ["N", 0.3333, 0.6667, 0.4166], ["N", 0.3333, 0.1667, 0.4166], ["N", 0.5, 0.5, 0.4166], ["N", 0.6667, 0.8333, 0.4166], ["N", 0.5, 0.0, 0.4166], ["N", 0.6667, 0.3333, 0.4166], ["N", 0.8333, 0.6667, 0.4166], ["N", 0.8333, 0.1667, 0.4166], ["Ga", 0.0, 0.5, 0.3751], ["Ga", 0.1667, 0.8333, 0.3751], ["Ga", 0.0, 0.0, 0.3751], ["Ga", 0.1667, 0.3333, 0.3751], ["Ga", 0.3333, 0.6667, 0.3751], ["Ga", 0.3333, 0.1667, 0.3751], ["Ga", 0.5, 0.5, 0.3751], ["Ga", 0.6667, 0.8333, 0.3751], ["Ga", 0.5, 0.0, 0.3751], ["Ga", 0.6667, 0.3333, 0.3751], ["Ga", 0.8333, 0.6667, 0.3751], ["Ga", 0.8333, 0.1667, 0.3751], ["N", 0.1667, 0.6667, 0.3615], ["N", 0.3333, 1.0, 0.3615], ["N", 0.1667, 0.1667, 0.3615], ["N", 0.3333, 0.5, 0.3615], ["N", 0.5, 0.8333, 0.3615], ["N", 0.5, 0.3333, 0.3615], ["N", 0.6667, 0.6667, 0.3615], ["N", 0.8333, 1.0, 0.3615], ["N", 0.6667, 0.1667, 0.3615], ["N", 0.8333, 0.5, 0.3615], ["N", 0.0, 0.8333, 0.3615], ["N", 1.0, 0.3333, 0.3615], ["H", 0.3333, 1.0, 0.3398], ["H", 0.1667, 0.1667, 0.3398], ["H", 0.3333, 0.5, 0.3398], ["H", 0.5, 0.8333, 0.3398], ["H", 0.6667, 0.6667, 0.3398], ["H", 0.6667, 0.1667, 0.3398], ["H", 0.8333, 0.5, 0.3398], ["H", 0.0, 0.8333, 0.3398], ["H", 1.0, 0.3333, 0.3398], ["Ga", 0.0023, 0.5034, 0.9963], ["Ga", 0.1634, 0.8321, 0.9961], ["Ga", 0.0042, 0.0012, 0.9982], ["Ga", 0.1683, 0.335, 0.0072], ["Ga", 0.3369, 0.6737, 0.9979], ["Ga", 0.3416, 0.1721, 0.9964], ["Ga", 0.5032, 0.5086, 0.0005], ["Ga", 0.6734, 0.8406, 0.9998], ["Ga", 0.505, 0.003, 0.0098], ["Ga", 0.6752, 0.3326, 0.0008], ["Ga", 0.827, 0.6634, 0.9974], ["Ga", 0.8409, 0.1685, 0.0005], ["N", 0.1685, 0.67, 0.012], ["N", 0.334, 0.0015, 0.0123], ["N", 0.174, 0.169, 0.0128], ["N", 0.3337, 0.5058, 0.0138], ["N", 0.5035, 0.8343, 0.0146], ["N", 0.5055, 0.3375, 0.0126], ["N", 0.6692, 0.673, 0.0141], ["N", 0.841, 0.0032, 0.0144], ["N", 0.6743, 0.1672, 0.0156], ["N", 0.8384, 0.5029, 0.013], ["N", 0.9994, 0.8318, 0.0119], ["N", 0.0036, 0.34, 0.0141], ["Ga", 0.1661, 0.6669, 0.0535], ["Ga", 0.3297, 0.9995, 0.055], ["Ga", 0.1671, 0.1647, 0.0551], ["Ga", 0.335, 0.5026, 0.0556], ["Ga", 0.5005, 0.8306, 0.056], ["Ga", 0.5006, 0.3338, 0.0542], ["Ga", 0.6684, 0.6679, 0.0548], ["Ga", 0.8345, 1.0, 0.0549], ["Ga", 0.6699, 0.1692, 0.0567], ["Ga", 0.8352, 0.5018, 0.0542], ["Ga", 0.999, 0.8321, 0.0536], ["Ga", 0.999, 0.3353, 0.0556], ["N", 0.0, 0.5, 0.0687], ["N", 0.1667, 0.8333, 0.0687], ["N", 0.0, 0.0, 0.0687], ["N", 0.1667, 0.3333, 0.0687], ["N", 0.3333, 0.6667, 0.0687], ["N", 0.3333, 0.1667, 0.0687], ["N", 0.5, 0.5, 0.0687], ["N", 0.6667, 0.8333, 0.0687], ["N", 0.5, 0.0, 0.0687], ["N", 0.6667, 0.3333, 0.0687], ["N", 0.8333, 0.6667, 0.0687], ["N", 0.8333, 0.1667, 0.0687], ["Ga", 0.0, 0.5, 0.1103], ["Ga", 0.1667, 0.8333, 0.1103], ["Ga", 0.0, 0.0, 0.1103], ["Ga", 0.1667, 0.3333, 0.1103], ["Ga", 0.3333, 0.6667, 0.1103], ["Ga", 0.3333, 0.1667, 0.1103], ["Ga", 0.5, 0.5, 0.1103], ["Ga", 0.6667, 0.8333, 0.1103], ["Ga", 0.5, 0.0, 0.1103], ["Ga", 0.6667, 0.3333, 0.1103], ["Ga", 0.8333, 0.6667, 0.1103], ["Ga", 0.8333, 0.1667, 0.1103], ["N", 0.1667, 0.6667, 0.1239], ["N", 0.3333, 1.0, 0.1239], ["N", 0.1667, 0.1667, 0.1239], ["N", 0.3333, 0.5, 0.1239], ["N", 0.5, 0.8333, 0.1239], ["N", 0.5, 0.3333, 0.1239], ["N", 0.6667, 0.6667, 0.1239], ["N", 0.8333, 1.0, 0.1239], ["N", 0.6667, 0.1667, 0.1239], ["N", 0.8333, 0.5, 0.1239], ["N", 0.0, 0.8333, 0.1239], ["N", 1.0, 0.3333, 0.1239], ["Ga", 0.1667, 0.6667, 0.1654], ["Ga", 0.3333, 1.0, 0.1654], ["Ga", 0.1667, 0.1667, 0.1654], ["Ga", 0.3333, 0.5, 0.1654], ["Ga", 0.5, 0.8333, 0.1654], ["Ga", 0.5, 0.3333, 0.1654], ["Ga", 0.6667, 0.6667, 0.1654], ["Ga", 0.8333, 1.0, 0.1654], ["Ga", 0.6667, 0.1667, 0.1654], ["Ga", 0.8333, 0.5, 0.1654], ["Ga", 0.0, 0.8333, 0.1654], ["Ga", 1.0, 0.3333, 0.1654], ["N", 0.0, 0.5, 0.179], ["N", 0.1667, 0.8333, 0.179], ["N", 0.0, 0.0, 0.179], ["N", 0.1667, 0.3333, 0.179], ["N", 0.3333, 0.6667, 0.179], ["N", 0.3333, 0.1667, 0.179], ["N", 0.5, 0.5, 0.179], ["N", 0.6667, 0.8333, 0.179], ["N", 0.5, 0.0, 0.179], ["N", 0.6667, 0.3333, 0.179], ["N", 0.8333, 0.6667, 0.179], ["N", 0.8333, 0.1667, 0.179], ["Ga", 0.0, 0.5, 0.2205], ["Ga", 0.1667, 0.8333, 0.2205], ["Ga", 0.0, 0.0, 0.2205], ["Ga", 0.1667, 0.3333, 0.2205], ["Ga", 0.3333, 0.6667, 0.2205], ["Ga", 0.3333, 0.1667, 0.2205], ["Ga", 0.5, 0.5, 0.2205], ["Ga", 0.6667, 0.8333, 0.2205], ["Ga", 0.5, 0.0, 0.2205], ["Ga", 0.6667, 0.3333, 0.2205], ["Ga", 0.8333, 0.6667, 0.2205], ["Ga", 0.8333, 0.1667, 0.2205], ["N", 0.1667, 0.6667, 0.2341], ["N", 0.3333, 1.0, 0.2341], ["N", 0.1667, 0.1667, 0.2341], ["N", 0.3333, 0.5, 0.2341], ["N", 0.5, 0.8333, 0.2341], ["N", 0.5, 0.3333, 0.2341], ["N", 0.6667, 0.6667, 0.2341], ["N", 0.8333, 1.0, 0.2341], ["N", 0.6667, 0.1667, 0.2341], ["N", 0.8333, 0.5, 0.2341], ["N", 0.0, 0.8333, 0.2341], ["N", 1.0, 0.3333, 0.2341], ["H", 0.3333, 1.0, 0.2558], ["H", 0.1667, 0.1667, 0.2558], ["H", 0.3333, 0.5, 0.2558], ["H", 0.5, 0.8333, 0.2558], ["H", 0.6667, 0.6667, 0.2558], ["H", 0.6667, 0.1667, 0.2558], ["H", 0.8333, 0.5, 0.2558], ["H", 0.0, 0.8333, 0.2558], ["H", 1.0, 0.3333, 0.2558], ["O", 0.0968, 0.2926, 0.6325], ["Mg", 0.8247, 0.3423, 0.7767], ["O", 0.6814, 0.34, 0.6343], ["La", 0.638, 0.9475, 0.6656], ["O", 0.3708, 0.0053, 0.7501], ["La", 0.6651, 0.5059, 0.6658], ["O", 0.7391, 0.7119, 0.807], ["O", 0.7215, 0.7228, 0.6913], ["O", 0.305, 0.9939, 0.9007], ["O", 0.3057, 0.5572, 0.7553], ["O", 0.6469, 0.2649, 0.7504], ["O", 0.9934, 0.962, 0.6824], ["La", 0.5895, 0.4665, 0.7969], ["O", 0.9685, 0.7933, 0.7616], ["O", 0.7126, 0.8469, 0.634], ["O", 0.9664, 0.2712, 0.76], ["La", 0.194, 0.3301, 0.7798], ["La", 0.2268, 0.7322, 0.6584], ["O", 0.4305, 0.5382, 0.8178], ["O", 0.4354, 0.8289, 0.6944], ["O", 0.3624, 0.7092, 0.9599], ["Mg", 0.8436, 0.8273, 0.6578], ["O", 0.3167, 0.0537, 0.6911], ["O", 0.1436, 0.7441, 0.7086], ["O", 0.1515, 0.6393, 0.8294], ["Mg", 0.6822, 0.4934, 0.8721], ["O", 0.5884, 0.2891, 0.6915], ["O", 0.8819, 0.645, 0.8562], ["La", 0.6363, 0.9906, 0.8738], ["O", 0.0154, 0.0154, 0.9598], ["O", 0.4952, 0.3446, 0.8947], ["O", 0.8415, 0.6764, 0.6367], ["O", 0.4997, 0.4816, 0.6344], ["Mg", 0.7372, 0.2918, 0.7138], ["La", 0.1765, 0.9968, 0.7683], ["Mg", 0.1658, 0.0138, 0.6626], ["O", 0.1689, 0.8427, 0.957], ["O", 0.444, 0.8158, 0.9047], ["Mg", 0.4811, 0.1657, 0.8873], ["O", 0.6965, 0.1548, 0.7976], ["La", 0.4788, 0.1477, 0.6534], ["Mg", 0.8534, 0.0155, 0.9444], ["O", 0.4775, 0.7993, 0.8417], ["O", 0.6331, 0.6493, 0.8753], ["O", 0.7927, 0.4669, 0.9046], ["O", 0.7799, 0.1343, 0.6339], ["La", 0.0932, 0.5168, 0.7298], ["O", 0.8029, 0.4319, 0.8129], ["La", 0.4082, 0.9436, 0.9392], ["Mg", 0.6148, 0.7281, 0.8367], ["La", 0.8195, 0.2786, 0.9264], ["O", 0.971, 0.5381, 0.765], ["O", 0.6769, 0.293, 0.9636], ["Mg", 0.8452, 0.7952, 0.8679], ["Mg", 0.3319, 0.9081, 0.7139], ["O", 0.1668, 0.8761, 0.6356], ["O", 0.1217, 0.6615, 0.8953], ["La", 0.9636, 0.4805, 0.861], ["O", 0.0993, 0.3707, 0.6929], ["O", 0.7783, 0.1507, 0.6963], ["O", 0.6797, 0.8722, 0.9617], ["O", 0.2974, 0.176, 0.636], ["La", 0.9867, 0.1559, 0.8651], ["O", 0.7904, 0.9279, 0.8477], ["O", 0.7885, 0.6314, 0.9594], ["O", 0.3707, 0.5105, 0.9123], ["O", 0.4431, 0.4477, 0.6994], ["La", 0.8139, 0.04, 0.7953], ["O", 0.0636, 0.1707, 0.815], ["La", 0.9639, 0.1217, 0.7181], ["Mg", 0.5573, 0.0641, 0.7668], ["O", 0.6453, 0.5955, 0.7503], ["La", 0.5696, 0.3915, 0.9399], ["La", 0.3727, 0.4403, 0.869], ["O", 0.0324, 0.5409, 0.6347], ["La", 0.2847, 0.8216, 0.862], ["O", 0.84, 0.9535, 0.7525], ["La", 0.2899, 0.4088, 0.6589], ["La", 0.5189, 0.6586, 0.7224], ["La", 0.9616, 0.6938, 0.9256], ["La", 0.4355, 0.257, 0.7267], ["O", 0.9668, 0.8846, 0.9011], ["O", 0.2115, 0.19, 0.873], ["O", 0.5543, 0.8808, 0.7746], ["La", 0.373, 0.7088, 0.797], ["O", 0.8802, 0.4824, 0.7008], ["O", 0.8336, 0.0724, 0.9064], ["O", 0.873, 0.18, 0.9632], ["O", 0.4894, 0.5216, 0.9628], ["O", 0.3631, 0.249, 0.7879], ["Mg", 0.7821, 0.7704, 0.7681], ["La", 0.92, 0.7082, 0.7158], ["La", 0.9688, 0.6695, 0.8054], ["O", 0.5925, 0.1244, 0.9126], ["O", 0.3334, 0.6281, 0.636], ["La", 0.1699, 0.0734, 0.9211], ["O", 0.5526, 0.3529, 0.8403], ["O", 0.482, 0.0774, 0.8513], ["La", 0.5629, 0.7033, 0.928], ["O", 0.1809, 0.1815, 0.742], ["O", 0.8036, 0.23, 0.8579], ["O", 0.0091, 0.5006, 0.9574], ["O", 0.1905, 0.9218, 0.8149], ["La", 0.3128, 0.1431, 0.8331], ["Mg", 0.6659, 0.2435, 0.8312], ["La", 0.1965, 0.5503, 0.9253], ["O", 0.4673, 0.9476, 0.6344], ["O", 0.357, 0.1707, 0.9577], ["O", 0.0919, 0.3858, 0.8854], ["La", 0.919, 0.3348, 0.659]]}, "definitions": "The barrier for holes is the channel's valence edge less the insulator's, and that for electrons is the insulator's conduction edge less the channel's. By our own rule, the glass's valence edge passes over one filled level for every 20 anions, which in oxides usually puts it 0.2 to 0.7 eV under the highest, and with nitrogen can put it further. Its conduction edge passes over up to as many empty levels that are spread over fewer than ten atoms.", "run_times": ["r²SCAN and HSE06 on the channel's crystal (4 atoms): 11 s on 16 vCPUs (Intel Xeon).", "melt, quench and vibrations of the glass with PET-MAD, 6 runs (101 atoms): 1,826 to 1,907 s each on 4 vCPUs (AMD EPYC).", "r²SCAN relaxation of the glass in the DFT code, 6 runs (101 atoms): 114 to 884 s each on 16 vCPUs (AMD EPYC, Intel Xeon).", "levels of the glass in the DFT code, once with HSE06 and twice with dielectric-dependent PBE0, 6 runs (101 atoms): 288 to 979 s each on 16 vCPUs (AMD EPYC, Intel Xeon).", "melt and quench of the insulator on the channel with PET-MAD, 10 runs (278 atoms): 1,126 to 1,823 s each on 16 vCPUs (AMD EPYC, Intel Xeon).", "r²SCAN relaxation of the stack in the DFT code, 10 runs (368 atoms): 486 to 1,541 s each on 16 vCPUs (Intel Xeon)."]}